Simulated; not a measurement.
{"material": "rutile TiO₂ with 2 Al for Ti and 1 O vacancy in 16 formula units, in the lowest arrangement found, as a (110) film at −2% biaxial strain", "wanted": "its permittivity, soft modes and gap, as a capacitor's dielectric", "series": ["rutile TiO₂ with 2 Al for Ti and 1 O vacancy in 16 formula units, in the lowest arrangement found, as a (hkl) film at −2% biaxial strain: the film's plane changes", "rutile TiO₂ with 2 Al for Ti and 1 O vacancy in 16 formula units, in the lowest arrangement found, as a (110) film under biaxial strain: the strain changes", "rutile TiO₂ with n times 2 Al for Ti and 1 O vacancy, in the lowest arrangement found, as a (110) film at −2% biaxial strain: the share changes"], "method": "Plane-wave PAW DFT in VASP 6.6.1 (a patched build, r10), at 0 K and without spin, in a neutral periodic cell, Ti₁₄Al₂O₃₁. It has a cutoff of 600 eV, mostly the GW potentials, a correction for Pulay stress, and 8 k-points, moved a quarter of a step off Γ. The learned potential PET-MAD relaxed all 44 distinct arrangements of the added and missing atoms, and the film keeps the stress-free cell's. It then searched for distortions from 33 shaken starts, and PBEsol relaxed its lowest minimum. The arrangements had two searches, of which the second and longer favoured symmetric ones, and replaced the first only if PBEsol put it 3 meV per formula unit lower. Each functional relaxed the atoms and the lattice itself, and went on downhill wherever a vibration at Γ was unstable, alone or with a strain, whose stiffness was taken from the learned potential. So only distortions with this cell's period were tried. The film is a bulk cell with no surfaces, which can stretch and shear out of its plane. Its strain is counted from the stress-free cell's lattice in the same functional, with the shear that its dopants' order gives it, and is positive in tension. Force constants are by central differences: along all 138 directions in PBEsol, and along the soft and polar ones (16 in r²SCAN+rVV10 and 17 in the LDA) in the others, with PBEsol's between the rest. Optical permittivities and Born charges are by perturbation theory, which VASP doesn't have for meta-GGAs. So each permittivity that is labelled r²SCAN+rVV10 has that functional's structure and forces, but PBEsol's optical part and Born charges on that structure. For fields of 1 MV/cm, the atoms are relaxed at fixed strain under the field's forces on their zero-field Born charges, with the symmetry that the field leaves. Gaps are on a finer mesh through Γ. A hybrid's is for the r²SCAN+rVV10 structure, as PBEsol's gap there plus the hybrid's change from it on a coarse mesh. The dielectric-dependent hybrid is PBE0 with its share of exact exchange set to 1 over PBEsol's mean optical permittivity there.", "definitions": "Permittivities are relative and at fixed strain, for one domain with classical ions at 0 K, and have no part from moving walls, hopping defects or carriers. a, b and c are the conventional axes of the ideal rutile structure, as this cell deforms them. Where it shears them, values along a, b and c are along the three perpendicular directions that lie nearest to them. A mean is a third of the trace. A numerical range is for every force constant being 0.1 eV/Å² stiffer or softer, and a permittivity is given as over a value where a direction that carries a dipole is too flat to resolve. The permittivity between two fields is the change in electric displacement over the change in field, each applied to the relaxed cell. An axis's soft mode is the lowest transverse vibration that gives at least a tenth of the ions' permittivity along it, or else the one that gives most. Where several give about a tenth, a slight change in the forces can change which that is. Even with no strain, a film's plane can split equal vibrations, and so their share. A negative frequency is an imaginary one. A polar distortion is one that allows a polarisation which the ions on their ideal sites wouldn't, and may be only a dopant's off-centring. Shifts are from the nearest ideal sites, less the anions' mean shift. Their polarisation has no part from the electrons, and includes that of the atoms that move around a dopant or vacancy, which isn't ferroelectricity. Space groups hold within 0.012 Å, and coordinations are Hoppe's effective ones. A cell's framework is the bonds of the cations on Ti's sites, up to 1.3 times each one's mean length. The cell counts as its phase while it keeps most of the ideal framework's bonds, gains few others, and keeps roughly its shape, so it may be tilted, distorted, or rebuilt around a dopant.", "known_errors": ["Against measurements, where the first method is judged by marks that were set beforehand. In these checks alone, a cell with any polar distortion counts as having a 1/ε of 0, since none of the measured crystals is ferroelectric.", "1/ε of rutile, anatase, SnO₂ and GeO₂ at room temperature, in r²SCAN+rVV10, PBEsol and the LDA: 7 values are off by a mean 27%, 31% and 21%, or with signs −23%, −31% and −19% (mark 20%). That misses.", "1/ε of rutile, titanates and BaZrO₃ under 50 K, in r²SCAN+rVV10, PBEsol and the LDA: 6 values are off by a mean 32%, 49% and 31%, or with signs −27%, −49% and −2.7% (mark 20%). That misses.", "1/ε between undoped oxides or their axes, in r²SCAN+rVV10, PBEsol and the LDA: 20 changes are off by 23%, 24% and 26% of their mean size (mark 50%); the sign is right in 20, 20 and 20 of 20 (mark 80%). That passes. Scored again afterwards, with each polar cell's own permittivity: 20 changes are off by 24%, 26% and 26% of their mean size; the sign is right in 20, 19 and 20 of 20.", "1/ε with doping or alloying, in rutile, perovskites and MgO, where Al in rutile has only a sign, in r²SCAN+rVV10, PBEsol and the LDA: 7 changes are off by 132%, 122% and 136% of their mean size (mark 50%); the sign is right in 8, 5 and 7 of 10 (mark 80%). That misses. Scored again afterwards, with each polar cell's own permittivity: 7 changes are off by 62%, 72% and 63% of their mean size; the sign is right in 8, 6 and 7 of 10.", "Anatase's soft mode under strain, with no measurement on strained rutile, in r²SCAN+rVV10, PBEsol and the LDA: 3 changes are off by 113%, 121% and 62% of their mean size (mark 50%); the sign is right in 3, 3 and 3 of 3 (mark 100%). That misses.", "SrTiO₃'s permittivity between ±1 MV/cm at room temperature, from a fit that is probably extrapolated, and which of two directions in rutile a field lowers more, in r²SCAN+rVV10, PBEsol and the LDA: 1 value is off by 39%, 54% and 17%, or with signs 39%, 54% and 17% (mark 30%); the sign is right in 1, 1 and 1 of 1 (mark 100%). That misses.", "Undoped oxides' soft modes at room temperature, in r²SCAN+rVV10, PBEsol and the LDA: 11 values are off by a mean 17%, 27% and 15%, or with signs −14%, −27% and −9% (mark 15%). That misses.", "Lattice constants from rutile to RuO₂, IrO₂ and SnO₂, in r²SCAN+rVV10, PBEsol and the LDA: 6 changes are off by 10%, 17% and 16% of their mean size (mark 20%); the sign is right in 6, 6 and 6 of 6 (mark 100%). That passes.", "Undoped oxides' lattice constants at room temperature, in r²SCAN+rVV10, PBEsol and the LDA: 12 values are off by a mean 0.2%, 0.3% and 1.2%, or with signs −0.2%, −0.3% and −1.2% (mark 0.5%). That passes.", "Undoped oxides' optical permittivity, which for the first method is PBEsol's on its structure, in r²SCAN+rVV10, PBEsol and the LDA: 7 values are off by a mean 15%, 16% and 15%, or with signs 15%, 16% and 15% (mark 10%). That misses.", "Undoped oxides' gaps, mostly optical ones, in HSE06, the dielectric-dependent hybrid, r²SCAN+rVV10, PBEsol and the LDA: 18 values are off by a mean 8%, 6%, 29%, 42% and 40%, or with signs −2.6%, 3.0%, −29%, −42% and −40% (mark 10%); 11 changes are off by 38%, 20%, 38%, 48% and 43% of their mean size (mark 50%); the sign is right in 10, 11, 10, 9 and 10 of 11 (mark 80%). That passes.", "Undoped rutile TiO₂ is much too soft here. Its permittivity in r²SCAN+rVV10 is about 270 along a and 440 along c, against a measured 90 and 167 at room temperature, and 115 and 251 at 4 K (Samara and Peercy). So it probably turns polar too readily with strain or dopants. In PBEsol even the stress-free crystal distorts, by its vibration at (½, ½, ¼), which the real one doesn't.", "A ferroelectric cell's permittivity is that of one frozen domain. So a dopant or strain that makes it more polar can lower it here, and yet raise it at room temperature, by bringing the Curie point nearer. No such permittivity has a check against measurements.", "A finer k-mesh moved a soft mode's force constant by up to 0.1 eV/Å² in rutile, anatase and SrTiO₃, which is about 3% of a permittivity of 100, and 30% of one of 1,000. Equivalent axes can differ by as much. Four cases were repeated whole on finer meshes, which moved their gaps by under 1%.", "In the first 63 repeats in Quantum ESPRESSO, with other potentials, PBEsol's 1/ε differed by a median 3%. Soft crystals differed more: KTaO₃'s permittivity was about 330 here and 2,500 there, and BaO's 109 and 75.", "A doped cell is one arrangement, and not an average over them. So the arrangement, and the cell's shape, can decide the sign of a change, and of a trend with the share.", "The learned potential slightly favours polar forms. Of the first 135 cells that were searched again from another seed, two ended lower, by 1 and 4 meV per formula unit. "], "doubts": ["Some of these results are doubtful; see the notes after them."], "static_permittivity_along_a_b_c": {"r²SCAN+rVV10": [39.6, 39.6, 107], "PBEsol": [36.4, 36.4, 131], "LDA": [45.7, 45.7, 127]}, "principal_static_permittivities": {"r²SCAN+rVV10": [34.0, 107], "PBEsol": [36.4, 131], "LDA": [33.9, 127]}, "optical_permittivity_along_a_b_c": {"PBEsol on the r²SCAN+rVV10 structure": [6.01, 6.01, 7.4], "PBEsol": [5.93, 5.93, 7.35], "LDA": [6.1, 6.1, 7.47]}, "normal to the film": {"static_permittivity's_numerical_range": {"r²SCAN+rVV10": [44.2, 46.2], "PBEsol": [35.8, 37.0], "LDA": [55.7, 59.6]}, "permittivity_between_fields_of_±1_MV_per_cm": {"r²SCAN+rVV10": 50.2, "PBEsol": 37.8, "LDA": 163}, "polarisation_gained_in_each_field_uC_per_cm2": {"r²SCAN+rVV10": [5.29, 3.42], "PBEsol": [3.65, 2.87], "LDA": [24.65, 4.1]}, "energy_stored_in_each_field_J_per_cm3": {"r²SCAN+rVV10": [2.93, 1.65], "PBEsol": [1.92, 1.39], "LDA": [14.74, 1.92]}}, "soft_mode_along_a_b_c_per_cm": {"r²SCAN+rVV10": [110, 110, 85], "PBEsol": [236, 236, 75], "LDA": [98, 98, 75]}, "its_share_of_the_ions'_permittivity": {"r²SCAN+rVV10": [0.17, 0.17, 0.47], "PBEsol": [0.11, 0.11, 0.53], "LDA": [0.25, 0.25, 0.54]}, "the_cell's_lowest_and_highest_optical_vibration_per_cm": {"PBEsol": [75, 900]}, "gap_eV": {"r²SCAN+rVV10": 2.44, "PBEsol": 2.09, "LDA": 1.99, "HSE06": 3.63, "dielectric-dependent hybrid": 3.48}, "dielectric-dependent_hybrid's_share_of_exact_exchange": 0.155, "space_group": {"r²SCAN+rVV10": "Fmm2, whose arrangement is itself polar", "PBEsol": "Fmm2, barely polar", "LDA": "Fmm2, whose arrangement is itself polar"}, "a_b_c_A": {"r²SCAN+rVV10": [4.56, 4.56, 2.882], "PBEsol": [4.576, 4.576, 2.874], "LDA": [4.525, 4.525, 2.854]}, "angles_deg": {"r²SCAN+rVV10": [90.0, 90.0, 86.9], "PBEsol": [90.0, 90.0, 86.7], "LDA": [90.0, 90.0, 87.0]}, "volume_per_formula_unit_A3": {"r²SCAN+rVV10": 29.92, "PBEsol": 30.05, "LDA": 29.18}, "mean_polar_shift_of_Ti_along_a_b_c_A": {"r²SCAN+rVV10": [0.007, 0.007, 0.0], "PBEsol": [0.001, 0.001, 0.0], "LDA": [0.011, 0.011, 0.0]}, "polarisation_of_the_ions'_shifts_by_formal_charges_uC_per_cm2": {"r²SCAN+rVV10": 1.0, "PBEsol": 0.8, "LDA": 2.0}, "as_a_film": {"normal_along_a_b_c": [0.71, 0.71, 0.0], "mean_stress_in_the_plane_GPa": {"r²SCAN+rVV10": -11.2, "PBEsol": -10.2, "LDA": -11.5}, "energy_over_the_stress-free_cell_meV_per_formula_unit": {"r²SCAN+rVV10": 42.5, "PBEsol": 38.5, "LDA": 42.6}}, "what_explains_them_in_r²SCAN+rVV10": {"by_element": {"Al": {"mean_bond_A": 1.878, "shortest_bond_A": 1.847, "coordination": 5.9, "largest_shift_A": 0.06, "mean_PBEsol_born_charge_along_a_b_c_e": [3.89, 3.89, 3.43]}, "Ti": {"mean_bond_A": 1.913, "shortest_bond_A": 1.737, "coordination": 5.5, "largest_shift_A": 0.42, "mean_PBEsol_born_charge_along_a_b_c_e": [5.33, 5.33, 6.94]}, "O": {"largest_shift_A": 0.19, "mean_PBEsol_born_charge_along_a_b_c_e": [-2.66, -2.66, -3.36]}}, "framework's_bonds": {"ideal": 93, "lost": 0, "new": 0}, "cations_on_the_sites_beside_each_anion_vacancy": ["Ti Ti Ti"], "valence_edge": {"over_the_mean_potential_at_the_oxygen_cores_eV": 122.77, "elements'_shares": {"O": 0.98}}, "conduction_edge": {"over_the_mean_potential_at_the_oxygen_cores_eV": 125.21, "elements'_shares": {"Ti": 0.93, "O": 0.07}}}, "changes": {"from": "rutile TiO₂ with 2 Al for Ti and 1 O vacancy in 16 formula units, in the lowest arrangement found, as a (110) film at 0% biaxial strain", "1000 over the static permittivity normal to the film": {"r²SCAN+rVV10": 14.3, "PBEsol": 21.2, "LDA": 7.6, "methods_agree_on_the_sign": "yes"}, "1000 over the mean static permittivity": {"r²SCAN+rVV10": 13.4, "PBEsol": 8.9, "LDA": 8.7, "methods_agree_on_the_sign": "yes"}, "the permittivity between fields of ±1 MV/cm normal to the film": {"r²SCAN+rVV10": -51.8, "PBEsol": -88.2, "LDA": 74.9, "methods_agree_on_the_sign": "no"}, "the gap, in eV": {"r²SCAN+rVV10": 0.13, "PBEsol": 0.08, "LDA": 0.06, "HSE06": 0.12, "dielectric-dependent hybrid": 0.18, "methods_agree_on_the_sign": "yes"}}, "r²SCAN+rVV10_structure": {"cell_A": [[4.682, 4.682, 5.764], [4.682, 4.682, -5.764], [-4.434, 4.434, -5.764]], "fractional_positions": {"Al": "0.1247 0.3682 0.0000; 0.3682 0.1247 0.0000", "Ti": "0.0140 0.0140 0.0000; 0.1164 0.8685 0.4975; 0.9933 0.4832 0.5101; 0.3660 0.6188 0.4975; 0.2389 0.2389 0.5000; 0.6188 0.3660 0.5025; 0.4832 0.9933 0.4899; 0.8685 0.1164 0.5025; 0.2774 0.7675 0.0000; 0.6369 0.9201 0.0000; 0.4698 0.4698 0.0000; 0.9201 0.6369 0.0000; 0.7675 0.2774 0.0000; 0.7389 0.7389 0.5000", "O": "0.0955 0.0955 0.5000; 0.2239 0.2715 0.7010; 0.4740 0.0163 0.7037; 0.0163 0.4740 0.2963; 0.1190 0.5907 0.0000; 0.2715 0.2239 0.2990; 0.1517 0.1517 0.0000; 0.3371 0.3371 0.0000; 0.5907 0.1190 0.0000; 0.0305 0.9685 0.8060; 0.2919 0.7238 0.8057; 0.1504 0.6483 0.5021; 0.3399 0.8501 0.4898; 0.5294 0.4862 0.8057; 0.2244 0.7746 0.1940; 0.3992 0.3992 0.5000; 0.5955 0.5955 0.5000; 0.7746 0.2244 0.8060; 0.4862 0.5294 0.1943; 0.6483 0.1504 0.4979; 0.8501 0.3399 0.5102; 0.7238 0.2919 0.1943; 0.9685 0.0305 0.1940; 0.7200 0.7703 0.7037; 0.9726 0.5229 0.7010; 0.5229 0.9726 0.2990; 0.4085 0.9109 0.0000; 0.7703 0.7200 0.2963; 0.8482 0.8482 0.0000; 0.9109 0.4085 0.0000; 0.8992 0.8992 0.5000"}}, "notes_on_the_results": {"doubts": ["The dopants have one of several orientations to the film, the same at every strain. In the stress-free cell, PBEsol's permittivity is 160 normal to this plane, and 71.0 to 160 over the planes that are equivalent without dopants or distortions.", "In the LDA a field of 1 MV/cm polarises it over 50% more than its static permittivity would, so it's probably driven into or near another form, and may not come back.", "In r²SCAN+rVV10 and the LDA the cell is polar, so its permittivity may be a frozen ferroelectric's, and far from that at room temperature."]}, "run_times": ["a search with the learned potential PET-MAD, 2 runs (47 atoms): 175 to 302 s each on 16 vCPUs (AMD EPYC).", "a search with the learned potential PET-MAD (47 atoms): 489 s on 32 vCPUs (AMD EPYC).", "PBEsol relaxation in VASP, 7 runs (47 atoms): 247 to 1,021 s each on 32 vCPUs (AMD EPYC, Intel Xeon).", "PBEsol forces on displaced atoms in VASP, 20 runs (47 atoms): 895 to 2,629 s each on 32 vCPUs (AMD EPYC, Intel Xeon).", "r²SCAN+rVV10 relaxation in VASP, 3 runs (47 atoms): 1,195 to 1,825 s each on 32 vCPUs (AMD EPYC).", "PBEsol permittivity and Born charges by perturbation theory in VASP, 3 runs (47 atoms): 2,736 to 5,058 s each on 32 vCPUs (AMD EPYC, Intel Xeon).", "r²SCAN+rVV10 forces on displaced atoms in VASP, 12 runs (47 atoms): 873 to 1,734 s each on 32 vCPUs (AMD EPYC, Intel Xeon).", "r²SCAN+rVV10 relaxation under constant forces in VASP, 2 runs (47 atoms): 1,675 to 1,811 s each on 32 vCPUs (AMD EPYC, Intel Xeon).", "r²SCAN+rVV10 levels on a fine mesh in VASP (47 atoms): 1,346 s on 32 vCPUs (AMD EPYC).", "PBEsol relaxation under constant forces in VASP, 2 runs (47 atoms): 485 to 600 s each on 32 vCPUs (AMD EPYC).", "PBEsol levels on a fine mesh in VASP, 3 runs (47 atoms): 510 to 880 s each on 32 vCPUs (AMD EPYC).", "LDA relaxation in VASP, 2 runs (47 atoms): 592 to 993 s each on 32 vCPUs (AMD EPYC).", "LDA forces on displaced atoms in VASP, 6 runs (47 atoms): 411 to 1,333 s each on 32 vCPUs (AMD EPYC, Intel Xeon).", "LDA permittivity and Born charges by perturbation theory in VASP (47 atoms): 1,881 s on 32 vCPUs (AMD EPYC).", "LDA relaxation under constant forces in VASP, 2 runs (47 atoms): 526 to 1,229 s each on 32 vCPUs (AMD EPYC).", "LDA levels on a fine mesh in VASP (47 atoms): 859 s on 32 vCPUs (AMD EPYC).", "HSE06 single point in VASP, 2 runs (47 atoms): 1,372 to 1,633 s each on 32 vCPUs (AMD EPYC, Intel Xeon).", "dielectric-dependent hybrid single point in VASP (47 atoms): 1,813 s on 32 vCPUs (AMD EPYC)."]}